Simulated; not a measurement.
{"property": "core-level binding energies and their shifts (XPS)", "surface": "amorphous InGaZnO₄ with 6.9 OH per nm²", "species": "What this step leaves on the surface.", "step": "Co-reactant's ligand exchange, on amorphous InGaZnO₄ with 6.9 OH per nm²: first MoO₂Cl₂ binds at O–H and loses Cl as HCl; and in this step H₂O replaces the grafted group's Cl with OH, releasing HCl", "equation": "O–MoO₂Cl* + H₂O → O–MoO₂(OH)* + HCl", "notation": "A star marks what is bound to the surface. The atoms before a grafted atom count the surface's hydrogens that its ligands have taken, and it may be bonded to more.", "molecules": ["MoO₂Cl₂, dichlorodioxomolybdenum", "H₂O, water", "HCl, hydrogen chloride"], "structure_from": "r²SCAN+rVV10 in our DFT code relaxed it, after a search with a learned potential. In that functional the step's energy is +0.22 eV, where a negative one is downhill. That doesn't show that the step occurs, and the product may have lower forms.", "series": ["Core levels after a step on several surfaces: first MoO₂Cl₂ binds at X–H and loses Cl as HCl; and in this step H₂O replaces the grafted group's Cl with OH, releasing HCl, changing the surface", "Core levels after a step on amorphous InGaZnO₄ with 6.9 OH per nm²: first a precursor of Mo binds at O–H and loses Cl as HCl; and in this step H₂O replaces the grafted group's Cl with OH, releasing HCl, changing the rest of the precursor"], "slab": "The slab was cut from a glass that the learned potential PET-MAD-S 1.6 quenched from the melt, and that r²SCAN+rVV10 relaxed to zero stress. Its lower part is held, and carries three split water molecules. That potential placed the water, and annealed the slab, and r²SCAN+rVV10 then chose among several forms. Here its cell has 58 O, 12 Zn, 12 In, 12 Ga, 14 H and Mo in all, on 1.16 nm², which makes 0.86 of the added species per nm². This is one patch of 1.2 nm² of one glass, whose sites differ from each other and from other patches'. The clean face is metastable, as a rearranged form of a slab of 105 atoms lies about 0.4 eV lower in r²SCAN+rVV10.", "definition": "A binding energy is the energy that takes one electron out of that atom's core shell, with the other electrons relaxed and the nuclei held, as in the main line of an X-ray photoelectron spectrum (XPS). It counts from the clean face's vacuum level, with the substrate's own lines held where they are on the clean face, as spectra are aligned in practice. A measured spectrum counts from the sample's Fermi level, and so lies several eV lower, so it's the distances between the lines here, the substrate's included, that compare with one. A shift is this line less the other, so that a positive one is a higher binding energy. Its initial-state part is the change in the depth of the shell's Kohn–Sham level without a hole, and its final-state part is the rest, which is negative where the hole is better screened. Satellites, multiplets and vibrations are left out.", "method": "Plane-wave PAW DFT in VASP 6.6.1, in r²SCAN, HSE06 and PBEsol, all on that one structure, with a cutoff of 450 eV, real-space projectors, Gaussian smearing of 0.05 eV, the Γ point, and the Coulomb kernel cut off across the vacuum. The PAW files are O, Zn, In_d, Ga_d, H and Mo_sv. Each energy is the difference of two self-consistent total energies, with and without the hole (ΔSCF). The hole is spherical and has no spin, and the rest of the core is frozen. The runs have no spin. The electron leaves the slab. Our own classical correction turns the thin slab, with a hole in every cell, into a thick solid with one hole. It treats the hole as a charge in a layered dielectric (after Komsa and Pasquarello, Phys. Rev. Lett. 110, 095505, 2013), whose permittivity is the slab's own answer to a field in r²SCAN. With a hole the bands' fillings are held, with few or no empty bands, so VASP's warnings of too few bands and of their order are expected. The energy is minimised until a step gains under 3 meV, or for at most 16 steps (twice, if those still gain over 30), in PBEsol from the ground state's orbitals, and then in each other functional from the last one's. That aims at the state which grows out of the ground state, though where the hole pulls an empty level down, electrons can drift into it. Charges are Bader's, from critic2, and count the hole's own. They're only a rough guide to a shift, since a hole makes its atom's basin swell, and the border between two atoms of one element moves easily. So a species' gain of Bader electrons overstates what the hole draws from the slab, most of all where its atom is bonded to the surface. A bond here is a distance within about 0.4 Å of the sum of two covalent radii.", "scale": "", "known_errors": "Our lab check was on OH, water and small molecules on oxides, half of them on TiO₂. r²SCAN missed 14 measured shifts between two lines of one element in one sample by 0.30 eV on average, or 11% of their mean size (HSE06 by 0.31 eV and PBEsol by 0.29 eV), and by 1.1 at most, and had the right sign in 14 of the 14 of 0.2 eV or more. It missed 4 distances between lines of unlike elements by 0.34 eV on average, or 0.16% (HSE06 by 0.26 eV and PBEsol by 0.53 eV), and by 0.5 at most. That met our own marks. It had no case like this one, with such a species on this sort of substrate, so these values' errors may be larger. A transition metal's own line in a compound is less sure: r²SCAN missed 6 measured shifts of Ti, Cr, Fe and Co between gases by 0.45 eV on average, or 18% (HSE06 by 0.30 eV). The scale of Mo, Ga, In and Zn is set in a metallic crystal, and carries over to other materials less well. On such scales r²SCAN's binding energies of gases were off from measurements by -0.1 to +0.1 eV for Sn, -1.2 to -0.3 eV for Ti, -1.1 to -0.3 eV for Cr, +0.3 to +0.4 eV for Fe and +0.2 to +0.9 eV for Co (at most 0.3%), and no other element was tested. A distance between such a line and another element's has that error too, and shifts between like compounds should be surer. On the molecules by which we chose the PAW files, r²SCAN's shifts differed on average from those of all-electron PySCF, whose whole core relaxes, by 0.17 eV for Mo (3%; 4 molecules; 0.04 eV in the final-state part alone), 0.03 eV for O (2%; 8 molecules; 0.05 eV in the final-state part alone), 0.04 eV for Ga (2%; 4 molecules; 0.29 eV in the final-state part alone), 0.04 eV for In (2%; 3 molecules; 0.08 eV in the final-state part alone) and 0.14 eV for Zn (6%; 3 molecules; 0.29 eV in the final-state part alone). In tests on a few insulators and semiconductors, a line moved by 0.03 eV on average and 0.16 at most with the holes twice as far apart, at the same coverage (21 holes, in PBEsol); by 0.03 eV on average and 0.10 at most with a thicker slab (9 holes, in PBEsol); by 0.01 eV on average and 0.08 at most with a finer k-mesh (15 holes, in PBEsol); by 0.03 eV on average and 0.13 at most with a cutoff of 600 eV and exact projectors (9 holes, in r²SCAN). Between our thin slabs of one compound, the distance of the substrate's own lines from each other varies by up to about 0.4 eV (0.7 in SrTiO₃). No shift of a surface species from a free molecule was checked against measurements, and such a one also has the error of the face's vacuum level. The lines are for this coverage, and include the field of the species in the other cells. In three PBEsol tests outside metals, a quarter of the coverage moved a line by 0.14 to 0.37 eV, or 14 to 27% of the species' change to the vacuum level. A line also depends on its structure: bonds 0.02 Å shorter moved one molecule's Hf 4f by 0.22 eV.", "substrate": {"about": "Its own lines are of a hole on one atom near the clean slab's middle, which is only 5 Å under its outermost atoms, moved by their initial-state shifts to the mean of that element's atoms there.", "binding_energy_eV": {"In 3d5/2": {"r²SCAN": 448.97, "HSE06": 449.05, "PBEsol": 448.82}, "Ga 2p3/2": {"r²SCAN": 1121.72, "HSE06": 1121.84, "PBEsol": 1121.49}, "Zn 2p3/2": {"r²SCAN": 1025.85, "HSE06": 1025.97, "PBEsol": 1025.75}, "O 1s": {"r²SCAN": 534.55, "HSE06": 534.54, "PBEsol": 534.64}}, "standard_deviation_of_those_atoms'_levels_in_r²SCAN_eV": {"In": 0.35, "Ga": 0.36, "Zn": 0.21, "O": 0.43}, "electronic_permittivity_in_the_slab's_middle_in_r²SCAN": 4.0, "change_of_the_vacuum_level_from_the_clean_face's_in_r²SCAN_eV": 0.1}, "lines": [{"line": "Mo 3d5/2", "atom": "Mo1", "which_is": "Mo in HMoO3, bonded to 3 O, and to O of the surface", "atoms_like_it_with_itself": 1, "bond_lengths_ang": {"O": [1.7, 1.73, 1.83], "surface O": [1.83]}, "height_over_the_clean_face's_outermost_heavy_atom_ang": 0.0, "doubt": "Its energy was slow to settle, probably as electrons drifted into a level that the hole pulls down. So every functional's value may include some or all of that transfer, and a measured line may be split, or lie higher. The functionals differ by over 1 eV, which is far more than usual.", "binding_energy_eV": {"r²SCAN": 237.32, "HSE06": 238.25, "PBEsol": 236.81}, "shifts": [{"from": "free MoO2Cl2's Mo bonded to 2 O and 2 Cl", "eV": {"r²SCAN": -2.3, "HSE06": -2.02, "PBEsol": -2.33}, "initial-state_part_in_r²SCAN_eV": -0.83, "final-state_part_in_r²SCAN_eV": -1.47}], "in_r²SCAN": {"bader_charge_without_and_with_the_hole_e": [2.67, 2.36], "species'_gain_of_bader_electrons_with_the_hole": 0.61, "correction_for_the_hole's_images_already_included_eV": 2.7}}, {"line": "O 1s", "atom": "O2", "which_is": "O in HMoO3, bonded to Mo, and to Ga of the surface", "atoms_like_it_with_itself": 1, "bond_lengths_ang": {"Mo": [1.73], "surface Ga": [2.19]}, "height_over_the_clean_face's_outermost_heavy_atom_ang": -1.6, "binding_energy_eV": {"r²SCAN": 536.07, "HSE06": 536.16, "PBEsol": 536.08}, "shifts": [{"from": "the substrate's own line", "eV": {"r²SCAN": 1.52, "HSE06": 1.62, "PBEsol": 1.43}, "initial-state_part_in_r²SCAN_eV": 1.29, "final-state_part_in_r²SCAN_eV": 0.23}, {"from": "free MoO2Cl2's O bonded to Mo", "eV": {"r²SCAN": -2.32, "HSE06": -2.29, "PBEsol": -2.39}, "initial-state_part_in_r²SCAN_eV": -1.17, "final-state_part_in_r²SCAN_eV": -1.15}], "in_r²SCAN": {"bader_charge_without_and_with_the_hole_e": [-0.97, -0.62], "species'_gain_of_bader_electrons_with_the_hole": 0.32, "correction_for_the_hole's_images_already_included_eV": 2.77}}, {"line": "O 1s", "atom": "O3", "which_is": "O in HMoO3, bonded to H and Mo", "atoms_like_it_with_itself": 1, "bond_lengths_ang": {"H": [1.08], "Mo": [1.83]}, "hydrogen_bonds": ["accepted from O, 2.18 Å from the H", "donated to O, 1.37 Å from the H"], "height_over_the_clean_face's_outermost_heavy_atom_ang": 0.2, "binding_energy_eV": {"r²SCAN": 536.47, "HSE06": 536.54, "PBEsol": 536.44}, "shifts": [{"from": "the substrate's own line", "eV": {"r²SCAN": 1.92, "HSE06": 2.01, "PBEsol": 1.8}, "initial-state_part_in_r²SCAN_eV": 1.2, "final-state_part_in_r²SCAN_eV": 0.72}, {"from": "free H2O's O bonded to 2 H", "eV": {"r²SCAN": -3.43, "HSE06": -3.36, "PBEsol": -3.46}, "initial-state_part_in_r²SCAN_eV": 0.36, "final-state_part_in_r²SCAN_eV": -3.79}], "in_r²SCAN": {"bader_charge_without_and_with_the_hole_e": [-1.16, -0.71], "species'_gain_of_bader_electrons_with_the_hole": 0.29, "correction_for_the_hole's_images_already_included_eV": 2.83}}, {"line": "O 1s", "atom": "O4", "which_is": "O in HMoO3, bonded to Mo", "atoms_like_it_with_itself": 1, "bond_lengths_ang": {"Mo": [1.7]}, "hydrogen_bonds": ["accepted from O, 2.03 Å from the H"], "height_over_the_clean_face's_outermost_heavy_atom_ang": 1.0, "binding_energy_eV": {"r²SCAN": 536.03, "HSE06": 536.18, "PBEsol": 536.03}, "shifts": [{"from": "the substrate's own line", "eV": {"r²SCAN": 1.48, "HSE06": 1.64, "PBEsol": 1.39}, "initial-state_part_in_r²SCAN_eV": 1.24, "final-state_part_in_r²SCAN_eV": 0.24}, {"from": "free MoO2Cl2's O bonded to Mo", "eV": {"r²SCAN": -2.36, "HSE06": -2.27, "PBEsol": -2.43}, "initial-state_part_in_r²SCAN_eV": -1.23, "final-state_part_in_r²SCAN_eV": -1.13}], "in_r²SCAN": {"bader_charge_without_and_with_the_hole_e": [-0.88, -0.55], "species'_gain_of_bader_electrons_with_the_hole": 0.35, "correction_for_the_hole's_images_already_included_eV": 2.84}}, {"line": "Ga 2p3/2", "atom": "Ga5", "which_is": "surface Ga bonded to 4 O, and to O of the species", "atoms_like_it_with_itself": 1, "bond_lengths_ang": {"O": [1.83, 1.89, 1.92, 1.93], "species O": [2.19]}, "height_over_the_clean_face's_outermost_heavy_atom_ang": -2.7, "binding_energy_eV": {"r²SCAN": 1122.12, "HSE06": 1122.28, "PBEsol": 1121.89}, "shifts": [{"from": "the substrate's own line", "eV": {"r²SCAN": 0.41, "HSE06": 0.44, "PBEsol": 0.4}, "initial-state_part_in_r²SCAN_eV": 0.12, "final-state_part_in_r²SCAN_eV": 0.29}], "in_r²SCAN": {"bader_charge_without_and_with_the_hole_e": [1.95, 2.34], "correction_for_the_hole's_images_already_included_eV": 2.53}}, {"line": "O 1s", "atom": "O6", "which_is": "surface O bonded to Ga, and to Mo of the species", "atoms_like_it_with_itself": 1, "bond_lengths_ang": {"Ga": [1.84], "species Mo": [1.83]}, "height_over_the_clean_face's_outermost_heavy_atom_ang": 0.3, "binding_energy_eV": {"r²SCAN": 536.5, "HSE06": 536.59, "PBEsol": 536.5}, "shifts": [{"from": "the substrate's own line", "eV": {"r²SCAN": 1.95, "HSE06": 2.05, "PBEsol": 1.86}, "initial-state_part_in_r²SCAN_eV": 1.51, "final-state_part_in_r²SCAN_eV": 0.44}], "in_r²SCAN": {"bader_charge_without_and_with_the_hole_e": [-1.11, -0.68], "correction_for_the_hole's_images_already_included_eV": 2.83}}], "agreement_of_the_functionals": {"shifts_whose_sign_they_agree_on": 9, "shifts_whose_sign_they_disagree_on": 0, "their_mean_span": "0.17 eV, or 9% of the shifts' mean size"}, "clean_face's_top_atoms'_binding_energies_in_r²SCAN_eV": ["O bonded to H, Ga and In, 2.7 Å deep: 535.99", "O bonded to H, Ga and In, 0.3 Å deep: 537.20", "Ga bonded to 4 O, 2.0 Å deep: 1121.90", "Ga bonded to 4 O, 2.5 Å deep: 1122.23", "O bonded to H and Ga, 0.0 Å deep: 536.09", "O bonded to H and Ga, 0.4 Å deep: 536.46", "O bonded to H and 2 Zn, 1.8 Å deep: 536.45", "O bonded to H, In and Zn, 0.5 Å deep: 535.83", "Ga bonded to 5 O, 1.8 Å deep: 1122.26"], "structure": {"about": "In Å, with z along the outward normal. The atoms with lines are numbered, and the rest of the species and the slab's nearest atoms follow.", "cell_ang": [[10.829, 0.0, 0.0], [0.318, 10.751, 0.0], [0.0, 0.0, 23.0]], "atoms": ["Mo1 0.00 0.00 0.00", "O2 -0.21 -0.58 -1.62", "O3 -0.75 1.66 0.20", "O4 -0.79 -1.12 1.01", "Ga5 -0.73 -2.43 -2.67", "O6 1.80 0.08 0.31", "H -0.25 2.57 -0.10", "O 0.33 3.71 -0.59", "O -1.32 -1.30 -3.99", "Ga 3.10 0.56 -0.89", "O -1.86 -2.80 -1.20", "O -1.06 -4.08 -3.61", "O 1.14 -2.89 -2.50", "H 0.62 4.33 0.08", "H -1.67 -2.26 -0.41", "H -2.28 2.70 -0.96", "Ga 1.54 3.44 -1.97", "Zn 0.14 -1.25 -5.25", "In 1.00 -4.51 -3.93", "O -2.66 2.83 -1.84", "O 3.63 -0.85 -1.95", "O 2.82 2.18 -1.66", "O 0.52 2.61 -3.27", "O 4.90 0.88 -0.54", "O 1.67 -0.10 -4.31", "O 0.96 -2.99 -5.57", "Ga -2.58 -4.58 -4.64", "Zn -1.40 2.80 -3.38", "In -3.95 -3.25 -1.45", "In -3.20 -0.39 -4.27"]}, "run_times": ["the ground state of a slab in VASP, in PBEsol and then r²SCAN and then HSE06, with its answer to a field (109 atoms): 1,859 s on 16 vCPUs (Intel Xeon).", "a core hole of a slab in VASP, in PBEsol and then r²SCAN and then HSE06, 6 runs (109 atoms): 1,099 to 1,896 s each on 16 vCPUs (AMD EPYC)."]}